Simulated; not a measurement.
{"material": "amorphous Hf₀.₇Sr₀.₃O₁.₇ on 4H-SiC", "family": "amorphous insulators on GaN and silicon carbide", "design": {"channel": "4H-SiC", "host": "Hf", "guest": "Sr", "share": 0.3, "nitrogen": 0}, "what": "one periodic stack of amorphous Hf₀.₇Sr₀.₃O₁.₇ and 4H-SiC(0001), with two interfaces", "formula": "Hf24Sr10C120H24O70Si120", "method": "Quenched from the melt with the learned potential PET-MAD, and partly relaxed in r²SCAN with the channel's inner planes held. The barriers use this stack's line-up, HSE06 edges for the channel, and dielectric-dependent PBE0 edges for the vibrating glass. The channel is two mirrored halves, whose backs are capped with hydrogen and face each other across a gap.", "check_against_measurements": {"summary": "Barriers for holes were compared with 18 photoemission values from three groups, mostly of simple oxides on GaN. A change of insulator within one group's values was 0.63 eV off, against 1.03 eV for predicting no change, but among the metal oxides alone it was hardly better than predicting no change. Barriers for electrons failed the same check (1.6 eV off, no better than no change), and oxynitrides, the interface's own dipole and the other properties are unchecked.", "properties": {"barrier for holes": {"bar": "missed, with an error in a change of 0.63 eV, where 0.5 was allowed and predicting no change gives 1.03", "least_change_taken_as_resolved": "0.65 eV"}}, "failed": {"barrier for electrons": "an error in a change of 1.63 eV, against a bar of 0.50 and 1.60 for predicting no change"}}, "known_limit": "Against 12 measured cases on GaN and SiC, ten of this method's conduction edges were within about 0.8 eV, as often high as low. MgO's was about 3 eV too low, and that of an oxide of Al and Ti 1.5 eV too high. So a change in the barrier for electrons between insulators was no better than predicting none.", "caveats": ["By our own rule, a cell is partly crystallised if its cations' strongest Bragg peak is over half a perfect crystal's. Glassy ones have 0.15 to 0.4 of it, and some lie between.", "The hybrid's gaps of these glasses can miss those of real films by about 2 eV either way. Silica's is 9.9 eV against a measured 8.9 (Afanas'ev and Stesmans, 2000), and MgO's barriers on GaN are 2.3 eV for holes and 0.1 for electrons, against a measured 1.2 and 2.8 (Supardan and colleagues, 2019)."], "against_photoemission": "This very pair wasn't compared. In the check's HfO₂ on 4H-SiC, the insulator's conduction edge over the channel's valence edge is 0.23 eV above one group's measured value, and the barrier for holes is 0.57 eV above one group's measured value. This design may miss by another amount.", "quench_ps": 13.8, "partly_crystallised": false, "strongest_bragg_peak_of_the_cations": 0.215, "barriers_ev": {"electrons": 0.201, "holes": 2.734}, "r2scan_gap_at_one_k_point_ev": 2.803, "largest_force_left_ev_angstrom": 0.153, "structure_from_learned_potential": {"lattice_angstrom": [[9.228, 5.328, 0.0], [-9.228, 5.328, 0.0], [0.0, 0.0, 44.919]], "sites_fractional": [["Si", 0.0041, 0.505, 0.6097], ["Si", 0.1682, 0.8337, 0.6129], ["Si", 0.0004, 0.0013, 0.6108], ["Si", 0.1649, 0.3352, 0.6096], ["Si", 0.3375, 0.6694, 0.612], ["Si", 0.3312, 0.1729, 0.6099], ["Si", 0.5005, 0.5027, 0.6107], ["Si", 0.6669, 0.8376, 0.6111], ["Si", 0.5014, 0.0017, 0.6101], ["Si", 0.6704, 0.3367, 0.6103], ["Si", 0.8324, 0.6695, 0.6111], ["Si", 0.8327, 0.1669, 0.6101], ["C", 0.1699, 0.6696, 0.5967], ["C", 0.3337, 0.0036, 0.5976], ["C", 0.164, 0.1676, 0.5956], ["C", 0.3345, 0.501, 0.5964], ["C", 0.502, 0.8364, 0.5963], ["C", 0.5033, 0.3368, 0.5966], ["C", 0.6664, 0.6699, 0.597], ["C", 0.8338, 0.0019, 0.5965], ["C", 0.6678, 0.1696, 0.5963], ["C", 0.835, 0.5041, 0.5967], ["C", 0.0007, 0.8337, 0.5973], ["C", 0.9979, 0.3346, 0.5962], ["Si", 0.1675, 0.6675, 0.5547], ["Si", 0.3329, 0.0001, 0.5548], ["Si", 0.1659, 0.1665, 0.554], ["Si", 0.3337, 0.5004, 0.5544], ["Si", 0.5002, 0.8335, 0.5544], ["Si", 0.5006, 0.3339, 0.5543], ["Si", 0.6664, 0.6674, 0.5545], ["Si", 0.8333, 0.0003, 0.5543], ["Si", 0.6667, 0.1671, 0.5541], ["Si", 0.8337, 0.5011, 0.5543], ["Si", 0.0003, 0.8331, 0.5548], ["Si", 0.9996, 0.3334, 0.5541], ["C", 0.1667, 0.5, 0.5401], ["C", 0.3333, 0.8333, 0.5401], ["C", 0.1667, 1.0, 0.5401], ["C", 0.3333, 0.3333, 0.5401], ["C", 0.5, 0.6667, 0.5401], ["C", 0.5, 0.1667, 0.5401], ["C", 0.6667, 0.5, 0.5401], ["C", 0.8333, 0.8333, 0.5401], ["C", 0.6667, 1.0, 0.5401], ["C", 0.8333, 0.3333, 0.5401], ["C", 0.0, 0.6667, 0.5401], ["C", 0.0, 0.1667, 0.5401], ["Si", 0.1667, 0.5, 0.498], ["Si", 0.3333, 0.8333, 0.498], ["Si", 0.1667, 1.0, 0.498], ["Si", 0.3333, 0.3333, 0.498], ["Si", 0.5, 0.6667, 0.498], ["Si", 0.5, 0.1667, 0.498], ["Si", 0.6667, 0.5, 0.498], ["Si", 0.8333, 0.8333, 0.498], ["Si", 0.6667, 1.0, 0.498], ["Si", 0.8333, 0.3333, 0.498], ["Si", 0.0, 0.6667, 0.498], ["Si", 0.0, 0.1667, 0.498], ["C", 0.1667, 0.6667, 0.4839], ["C", 0.3333, 0.0, 0.4839], ["C", 0.1667, 0.1667, 0.4839], ["C", 0.3333, 0.5, 0.4839], ["C", 0.5, 0.8333, 0.4839], ["C", 0.5, 0.3333, 0.4839], ["C", 0.6667, 0.6667, 0.4839], ["C", 0.8333, 0.0, 0.4839], ["C", 0.6667, 0.1667, 0.4839], ["C", 0.8333, 0.5, 0.4839], ["C", 0.0, 0.8333, 0.4839], ["C", 0.0, 0.3333, 0.4839], ["Si", 0.1667, 0.6667, 0.4419], ["Si", 0.3333, 0.0, 0.4419], ["Si", 0.1667, 0.1667, 0.4419], ["Si", 0.3333, 0.5, 0.4419], ["Si", 0.5, 0.8333, 0.4419], ["Si", 0.5, 0.3333, 0.4419], ["Si", 0.6667, 0.6667, 0.4419], ["Si", 0.8333, 0.0, 0.4419], ["Si", 0.6667, 0.1667, 0.4419], ["Si", 0.8333, 0.5, 0.4419], ["Si", 0.0, 0.8333, 0.4419], ["Si", 0.0, 0.3333, 0.4419], ["C", 1.0, 0.5, 0.428], ["C", 0.1667, 0.8333, 0.428], ["C", 0.0, 0.0, 0.428], ["C", 0.1667, 0.3333, 0.428], ["C", 0.3333, 0.6667, 0.428], ["C", 0.3333, 0.1667, 0.428], ["C", 0.5, 0.5, 0.428], ["C", 0.6667, 0.8333, 0.428], ["C", 0.5, 1.0, 0.428], ["C", 0.6667, 0.3333, 0.428], ["C", 0.8333, 0.6667, 0.428], ["C", 0.8333, 0.1667, 0.428], ["Si", 1.0, 0.5, 0.3859], ["Si", 0.1667, 0.8333, 0.3859], ["Si", 0.0, 0.0, 0.3859], ["Si", 0.1667, 0.3333, 0.3859], ["Si", 0.3333, 0.6667, 0.3859], ["Si", 0.3333, 0.1667, 0.3859], ["Si", 0.5, 0.5, 0.3859], ["Si", 0.6667, 0.8333, 0.3859], ["Si", 0.5, 1.0, 0.3859], ["Si", 0.6667, 0.3333, 0.3859], ["Si", 0.8333, 0.6667, 0.3859], ["Si", 0.8333, 0.1667, 0.3859], ["C", 0.1667, 0.6667, 0.3718], ["C", 0.3333, 0.0, 0.3718], ["C", 0.1667, 0.1667, 0.3718], ["C", 0.3333, 0.5, 0.3718], ["C", 0.5, 0.8333, 0.3718], ["C", 0.5, 0.3333, 0.3718], ["C", 0.6667, 0.6667, 0.3718], ["C", 0.8333, 0.0, 0.3718], ["C", 0.6667, 0.1667, 0.3718], ["C", 0.8333, 0.5, 0.3718], ["C", 0.0, 0.8333, 0.3718], ["C", 0.0, 0.3333, 0.3718], ["H", 0.1667, 0.6667, 0.348], ["H", 0.3333, 0.0, 0.348], ["H", 0.1667, 0.1667, 0.348], ["H", 0.3333, 0.5, 0.348], ["H", 0.5, 0.8333, 0.348], ["H", 0.5, 0.3333, 0.348], ["H", 0.6667, 0.6667, 0.348], ["H", 0.8333, 0.0, 0.348], ["H", 0.6667, 0.1667, 0.348], ["H", 0.8333, 0.5, 0.348], ["H", 0.0, 0.8333, 0.348], ["H", 0.0, 0.3333, 0.348], ["Si", 0.0015, 0.5016, 0.0002], ["Si", 0.1649, 0.8318, 0.0008], ["Si", 0.9974, 0.0053, 0.0012], ["Si", 0.1657, 0.3351, 0.0009], ["Si", 0.3359, 0.6677, 0.001], ["Si", 0.3239, 0.1608, 0.9976], ["Si", 0.4957, 0.5019, 0.9971], ["Si", 0.6652, 0.838, 0.9983], ["Si", 0.4927, 0.9946, 0.0003], ["Si", 0.6695, 0.3393, 0.9972], ["Si", 0.8289, 0.6692, 0.0004], ["Si", 0.8338, 0.1682, 0.9994], ["C", 0.1671, 0.6671, 0.0141], ["C", 0.3296, 0.9996, 0.0141], ["C", 0.1655, 0.1689, 0.0144], ["C", 0.3323, 0.5, 0.0141], ["C", 0.4996, 0.8341, 0.0147], ["C", 0.4972, 0.3324, 0.0103], ["C", 0.6624, 0.6676, 0.0129], ["C", 0.831, 0.0023, 0.0143], ["C", 0.6641, 0.1679, 0.0115], ["C", 0.8335, 0.5028, 0.0135], ["C", 0.9984, 0.8356, 0.0133], ["C", 0.9985, 0.3346, 0.0141], ["Si", 0.1669, 0.6668, 0.0562], ["Si", 0.3327, 0.0002, 0.056], ["Si", 0.1669, 0.1672, 0.0562], ["Si", 0.3337, 0.5, 0.056], ["Si", 0.5003, 0.8335, 0.0562], ["Si", 0.4995, 0.3332, 0.0545], ["Si", 0.6654, 0.6666, 0.0554], ["Si", 0.8326, 0.0003, 0.0561], ["Si", 0.6662, 0.1671, 0.0551], ["Si", 0.8329, 0.5001, 0.0558], ["Si", 0.9997, 0.8337, 0.056], ["Si", 0.9997, 0.3334, 0.0561], ["C", 0.1667, 0.5, 0.0699], ["C", 0.3333, 0.8333, 0.0699], ["C", 0.1667, 1.0, 0.0699], ["C", 0.3333, 0.3333, 0.0699], ["C", 0.5, 0.6667, 0.0699], ["C", 0.5, 0.1667, 0.0699], ["C", 0.6667, 0.5, 0.0699], ["C", 0.8333, 0.8333, 0.0699], ["C", 0.6667, 1.0, 0.0699], ["C", 0.8333, 0.3333, 0.0699], ["C", 0.0, 0.6667, 0.0699], ["C", 0.0, 0.1667, 0.0699], ["Si", 0.1667, 0.5, 0.1121], ["Si", 0.3333, 0.8333, 0.1121], ["Si", 0.1667, 1.0, 0.1121], ["Si", 0.3333, 0.3333, 0.1121], ["Si", 0.5, 0.6667, 0.1121], ["Si", 0.5, 0.1667, 0.1121], ["Si", 0.6667, 0.5, 0.1121], ["Si", 0.8333, 0.8333, 0.1121], ["Si", 0.6667, 1.0, 0.1121], ["Si", 0.8333, 0.3333, 0.1121], ["Si", 0.0, 0.6667, 0.1121], ["Si", 0.0, 0.1667, 0.1121], ["C", 0.1667, 0.6667, 0.1261], ["C", 0.3333, 0.0, 0.1261], ["C", 0.1667, 0.1667, 0.1261], ["C", 0.3333, 0.5, 0.1261], ["C", 0.5, 0.8333, 0.1261], ["C", 0.5, 0.3333, 0.1261], ["C", 0.6667, 0.6667, 0.1261], ["C", 0.8333, 0.0, 0.1261], ["C", 0.6667, 0.1667, 0.1261], ["C", 0.8333, 0.5, 0.1261], ["C", 0.0, 0.8333, 0.1261], ["C", 0.0, 0.3333, 0.1261], ["Si", 0.1667, 0.6667, 0.1682], ["Si", 0.3333, 0.0, 0.1682], ["Si", 0.1667, 0.1667, 0.1682], ["Si", 0.3333, 0.5, 0.1682], ["Si", 0.5, 0.8333, 0.1682], ["Si", 0.5, 0.3333, 0.1682], ["Si", 0.6667, 0.6667, 0.1682], ["Si", 0.8333, 0.0, 0.1682], ["Si", 0.6667, 0.1667, 0.1682], ["Si", 0.8333, 0.5, 0.1682], ["Si", 0.0, 0.8333, 0.1682], ["Si", 0.0, 0.3333, 0.1682], ["C", 1.0, 0.5, 0.1821], ["C", 0.1667, 0.8333, 0.1821], ["C", 0.0, 0.0, 0.1821], ["C", 0.1667, 0.3333, 0.1821], ["C", 0.3333, 0.6667, 0.1821], ["C", 0.3333, 0.1667, 0.1821], ["C", 0.5, 0.5, 0.1821], ["C", 0.6667, 0.8333, 0.1821], ["C", 0.5, 1.0, 0.1821], ["C", 0.6667, 0.3333, 0.1821], ["C", 0.8333, 0.6667, 0.1821], ["C", 0.8333, 0.1667, 0.1821], ["Si", 1.0, 0.5, 0.2242], ["Si", 0.1667, 0.8333, 0.2242], ["Si", 0.0, 0.0, 0.2242], ["Si", 0.1667, 0.3333, 0.2242], ["Si", 0.3333, 0.6667, 0.2242], ["Si", 0.3333, 0.1667, 0.2242], ["Si", 0.5, 0.5, 0.2242], ["Si", 0.6667, 0.8333, 0.2242], ["Si", 0.5, 1.0, 0.2242], ["Si", 0.6667, 0.3333, 0.2242], ["Si", 0.8333, 0.6667, 0.2242], ["Si", 0.8333, 0.1667, 0.2242], ["C", 0.1667, 0.6667, 0.2383], ["C", 0.3333, 0.0, 0.2383], ["C", 0.1667, 0.1667, 0.2383], ["C", 0.3333, 0.5, 0.2383], ["C", 0.5, 0.8333, 0.2383], ["C", 0.5, 0.3333, 0.2383], ["C", 0.6667, 0.6667, 0.2383], ["C", 0.8333, 0.0, 0.2383], ["C", 0.6667, 0.1667, 0.2383], ["C", 0.8333, 0.5, 0.2383], ["C", 0.0, 0.8333, 0.2383], ["C", 0.0, 0.3333, 0.2383], ["H", 0.1667, 0.6667, 0.2621], ["H", 0.3333, 0.0, 0.2621], ["H", 0.1667, 0.1667, 0.2621], ["H", 0.3333, 0.5, 0.2621], ["H", 0.5, 0.8333, 0.2621], ["H", 0.5, 0.3333, 0.2621], ["H", 0.6667, 0.6667, 0.2621], ["H", 0.8333, 0.0, 0.2621], ["H", 0.6667, 0.1667, 0.2621], ["H", 0.8333, 0.5, 0.2621], ["H", 0.0, 0.8333, 0.2621], ["H", 0.0, 0.3333, 0.2621], ["O", 0.3135, 0.0225, 0.7302], ["O", 0.2978, 0.4922, 0.7024], ["O", 0.0836, 0.682, 0.733], ["Hf", 0.987, 0.6846, 0.8693], ["Sr", 0.1913, 0.6574, 0.6839], ["Hf", 0.8499, 0.8468, 0.6758], ["Sr", 0.0478, 0.1532, 0.8641], ["O", 0.1914, 0.2894, 0.823], ["O", 0.4695, 0.9704, 0.9642], ["O", 0.1845, 0.559, 0.809], ["O", 0.4519, 0.3704, 0.8033], ["O", 0.7577, 0.9265, 0.7027], ["O", 0.2926, 0.9834, 0.9121], ["O", 0.8484, 0.1761, 0.9627], ["O", 0.8177, 0.4677, 0.7043], ["O", 0.2864, 0.127, 0.9621], ["Hf", 0.865, 0.3398, 0.6735], ["Hf", 0.3153, 0.4721, 0.8017], ["O", 0.0044, 0.506, 0.9633], ["O", 0.3401, 0.6677, 0.9644], ["O", 0.6061, 0.2747, 0.754], ["Hf", 0.8919, 0.7937, 0.8089], ["O", 0.8254, 0.668, 0.9631], ["Hf", 0.9655, 0.4648, 0.8099], ["O", 0.5994, 0.1953, 0.8776], ["Hf", 0.6513, 0.4224, 0.7867], ["Sr", 0.3492, 0.0369, 0.6771], ["O", 0.7212, 0.1163, 0.7602], ["Hf", 0.6423, 0.9927, 0.6795], ["O", 0.7603, 0.8902, 0.808], ["Sr", 0.5285, 0.7038, 0.7287], ["O", 0.4688, 0.642, 0.8239], ["O", 0.173, 0.3231, 0.9077], ["O", 0.843, 0.7329, 0.8526], ["Hf", 0.8143, 0.3098, 0.869], ["O", 0.3666, 0.0526, 0.7866], ["Sr", 0.2043, 0.7814, 0.7804], ["O", 0.7058, 0.1839, 0.7009], ["O", 0.4699, 0.8976, 0.9017], ["Hf", 0.903, 0.6774, 0.7359], ["O", 0.479, 0.9171, 0.84], ["O", 0.3422, 0.1452, 0.8506], ["Hf", 0.1272, 0.9637, 0.936], ["O", 0.0098, 0.0265, 0.9101], ["Sr", 0.9327, 0.1273, 0.7912], ["Hf", 0.1383, 0.0305, 0.7354], ["Hf", 0.659, 0.4832, 0.6782], ["O", 0.9885, 0.99, 0.6471], ["O", 0.9937, 0.6733, 0.8142], ["Hf", 0.0056, 0.1883, 0.9343], ["O", 0.4696, 0.8555, 0.7723], ["O", 0.6985, 0.3624, 0.9601], ["O", 0.5156, 0.0067, 0.6466], ["O", 0.7262, 0.6566, 0.706], ["Hf", 0.5029, 0.0481, 0.7511], ["O", 0.6909, 0.3489, 0.648], ["O", 0.2357, 0.6198, 0.9144], ["O", 0.3245, 0.1946, 0.6457], ["O", 0.169, 0.1983, 0.7068], ["Sr", 0.3003, 0.6484, 0.8643], ["O", 0.68, 0.8522, 0.6481], ["Sr", 0.5446, 0.4055, 0.8648], ["O", 0.4694, 0.5548, 0.8992], ["Hf", 0.3214, 0.4978, 0.9314], ["Hf", 0.3966, 0.0016, 0.8711], ["O", 0.0089, 0.3507, 0.7661], ["O", 0.1623, 0.8234, 0.9634], ["O", 0.1737, 0.8325, 0.6487], ["O", 0.8067, 0.4751, 0.8959], ["Hf", 0.3263, 0.814, 0.9346], ["O", 0.8133, 0.6666, 0.6484], ["O", 0.4811, 0.5089, 0.9609], ["O", 0.1625, 0.3362, 0.6456], ["Hf", 0.2736, 0.1475, 0.8095], ["Hf", 0.3121, 0.3487, 0.674], ["O", 0.0005, 0.4992, 0.6466], ["O", 0.3501, 0.6733, 0.6472], ["O", 0.9994, 0.0183, 0.9645], ["O", 0.8778, 0.2169, 0.8996], ["O", 0.1633, 0.1885, 0.7647], ["Sr", 0.6427, 0.1367, 0.931], ["O", 0.6677, 0.8509, 0.9628], ["O", 0.9946, 0.3553, 0.7084], ["O", 0.7353, 0.4033, 0.8249], ["Hf", 0.5579, 0.8447, 0.8105], ["O", 0.0039, 0.8599, 0.7649], ["O", 0.8217, 0.1656, 0.6477], ["Sr", 0.7001, 0.7407, 0.9235], ["O", 0.7398, 0.6345, 0.7759], ["O", 0.4833, 0.9143, 0.7105], ["Hf", 0.8753, 0.5427, 0.9389], ["O", 0.1973, 0.8173, 0.8626], ["O", 0.331, 0.5038, 0.759], ["Hf", 0.1615, 0.3548, 0.7342], ["O", 0.0616, 0.9952, 0.8183], ["O", 0.9999, 0.5068, 0.8571], ["O", 0.9914, 0.7421, 0.9138], ["O", 0.5036, 0.4943, 0.648], ["O", 0.888, 0.2602, 0.8311], ["O", 0.8622, 0.4808, 0.7691], ["Hf", 0.8249, 0.3122, 0.7407], ["O", 0.1627, 0.336, 0.9639], ["O", 0.479, 0.3448, 0.6963], ["O", 0.9998, 0.8683, 0.707]]}, "structure_after_r2scan": {"lattice_angstrom": [[9.228, 5.328, 0.0], [-9.228, 5.328, 0.0], [0.0, 0.0, 44.919]], "sites_fractional": [["Si", 0.0041, 0.5019, 0.6098], ["Si", 0.1684, 0.8309, 0.6127], ["Si", 0.0012, 0.999, 0.6105], ["Si", 0.1658, 0.3331, 0.6094], ["Si", 0.3387, 0.6674, 0.6118], ["Si", 0.3316, 0.1692, 0.6095], ["Si", 0.5006, 0.4998, 0.6105], ["Si", 0.6677, 0.8347, 0.6106], ["Si", 0.5023, 0.9991, 0.6099], ["Si", 0.6711, 0.3338, 0.6101], ["Si", 0.8328, 0.6667, 0.6106], ["Si", 0.8332, 0.1642, 0.6098], ["C", 0.1701, 0.667, 0.5969], ["C", 0.3343, 0.0009, 0.5976], ["C", 0.1648, 0.1658, 0.5956], ["C", 0.335, 0.4993, 0.5963], ["C", 0.5026, 0.8341, 0.5961], ["C", 0.5036, 0.3342, 0.5967], ["C", 0.6667, 0.6672, 0.597], ["C", 0.8347, 0.9998, 0.5964], ["C", 0.6683, 0.1672, 0.5963], ["C", 0.8356, 0.5018, 0.5968], ["C", 0.0013, 0.8318, 0.5973], ["C", 0.9987, 0.3325, 0.5963], ["Si", 0.1674, 0.6668, 0.5547], ["Si", 0.3331, 0.9996, 0.5547], ["Si", 0.1659, 0.166, 0.554], ["Si", 0.3339, 0.5, 0.5544], ["Si", 0.5004, 0.8331, 0.5543], ["Si", 0.5008, 0.3334, 0.5543], ["Si", 0.6663, 0.6668, 0.5544], ["Si", 0.8335, 0.9999, 0.5542], ["Si", 0.6668, 0.1667, 0.5541], ["Si", 0.8339, 0.5006, 0.5542], ["Si", 0.0004, 0.8326, 0.5547], ["Si", 0.9997, 0.333, 0.5541], ["C", 0.1667, 0.5, 0.5401], ["C", 0.3333, 0.8333, 0.5401], ["C", 0.1667, 1.0, 0.5401], ["C", 0.3333, 0.3333, 0.5401], ["C", 0.5, 0.6667, 0.5401], ["C", 0.5, 0.1667, 0.5401], ["C", 0.6667, 0.5, 0.5401], ["C", 0.8333, 0.8333, 0.5401], ["C", 0.6667, 1.0, 0.5401], ["C", 0.8333, 0.3333, 0.5401], ["C", 0.0, 0.6667, 0.5401], ["C", 0.0, 0.1667, 0.5401], ["Si", 0.1667, 0.5, 0.498], ["Si", 0.3333, 0.8333, 0.498], ["Si", 0.1667, 1.0, 0.498], ["Si", 0.3333, 0.3333, 0.498], ["Si", 0.5, 0.6667, 0.498], ["Si", 0.5, 0.1667, 0.498], ["Si", 0.6667, 0.5, 0.498], ["Si", 0.8333, 0.8333, 0.498], ["Si", 0.6667, 1.0, 0.498], ["Si", 0.8333, 0.3333, 0.498], ["Si", 0.0, 0.6667, 0.498], ["Si", 0.0, 0.1667, 0.498], ["C", 0.1667, 0.6667, 0.4839], ["C", 0.3333, 0.0, 0.4839], ["C", 0.1667, 0.1667, 0.4839], ["C", 0.3333, 0.5, 0.4839], ["C", 0.5, 0.8333, 0.4839], ["C", 0.5, 0.3333, 0.4839], ["C", 0.6667, 0.6667, 0.4839], ["C", 0.8333, 0.0, 0.4839], ["C", 0.6667, 0.1667, 0.4839], ["C", 0.8333, 0.5, 0.4839], ["C", 0.0, 0.8333, 0.4839], ["C", 0.0, 0.3333, 0.4839], ["Si", 0.1667, 0.6667, 0.4419], ["Si", 0.3333, 0.0, 0.4419], ["Si", 0.1667, 0.1667, 0.4419], ["Si", 0.3333, 0.5, 0.4419], ["Si", 0.5, 0.8333, 0.4419], ["Si", 0.5, 0.3333, 0.4419], ["Si", 0.6667, 0.6667, 0.4419], ["Si", 0.8333, 0.0, 0.4419], ["Si", 0.6667, 0.1667, 0.4419], ["Si", 0.8333, 0.5, 0.4419], ["Si", 0.0, 0.8333, 0.4419], ["Si", 0.0, 0.3333, 0.4419], ["C", 1.0, 0.5, 0.428], ["C", 0.1667, 0.8333, 0.428], ["C", 0.0, 0.0, 0.428], ["C", 0.1667, 0.3333, 0.428], ["C", 0.3333, 0.6667, 0.428], ["C", 0.3333, 0.1667, 0.428], ["C", 0.5, 0.5, 0.428], ["C", 0.6667, 0.8333, 0.428], ["C", 0.5, 1.0, 0.428], ["C", 0.6667, 0.3333, 0.428], ["C", 0.8333, 0.6667, 0.428], ["C", 0.8333, 0.1667, 0.428], ["Si", 1.0, 0.5, 0.3859], ["Si", 0.1667, 0.8333, 0.3859], ["Si", 0.0, 0.0, 0.3859], ["Si", 0.1667, 0.3333, 0.3859], ["Si", 0.3333, 0.6667, 0.3859], ["Si", 0.3333, 0.1667, 0.3859], ["Si", 0.5, 0.5, 0.3859], ["Si", 0.6667, 0.8333, 0.3859], ["Si", 0.5, 1.0, 0.3859], ["Si", 0.6667, 0.3333, 0.3859], ["Si", 0.8333, 0.6667, 0.3859], ["Si", 0.8333, 0.1667, 0.3859], ["C", 0.1667, 0.6667, 0.3718], ["C", 0.3333, 0.0, 0.3718], ["C", 0.1667, 0.1667, 0.3718], ["C", 0.3333, 0.5, 0.3718], ["C", 0.5, 0.8333, 0.3718], ["C", 0.5, 0.3333, 0.3718], ["C", 0.6667, 0.6667, 0.3718], ["C", 0.8333, 0.0, 0.3718], ["C", 0.6667, 0.1667, 0.3718], ["C", 0.8333, 0.5, 0.3718], ["C", 0.0, 0.8333, 0.3718], ["C", 0.0, 0.3333, 0.3718], ["H", 0.1667, 0.6667, 0.348], ["H", 0.3333, 0.0, 0.348], ["H", 0.1667, 0.1667, 0.348], ["H", 0.3333, 0.5, 0.348], ["H", 0.5, 0.8333, 0.348], ["H", 0.5, 0.3333, 0.348], ["H", 0.6667, 0.6667, 0.348], ["H", 0.8333, 0.0, 0.348], ["H", 0.6667, 0.1667, 0.348], ["H", 0.8333, 0.5, 0.348], ["H", 0.0, 0.8333, 0.348], ["H", 0.0, 0.3333, 0.348], ["Si", 0.0014, 0.4995, 0.0005], ["Si", 0.165, 0.8296, 0.0011], ["Si", 0.9978, 0.002, 0.0012], ["Si", 0.1649, 0.3321, 0.001], ["Si", 0.3353, 0.6649, 0.0012], ["Si", 0.3244, 0.1586, 0.9975], ["Si", 0.4958, 0.4997, 0.9973], ["Si", 0.6656, 0.8364, 0.9985], ["Si", 0.492, 0.9914, 0.0003], ["Si", 0.6692, 0.3362, 0.9971], ["Si", 0.829, 0.6663, 0.0002], ["Si", 0.8344, 0.1658, 0.9995], ["C", 0.1671, 0.6651, 0.0143], ["C", 0.3298, 0.9979, 0.0141], ["C", 0.1658, 0.1666, 0.0143], ["C", 0.3319, 0.4975, 0.0141], ["C", 0.4994, 0.8317, 0.0148], ["C", 0.4974, 0.3306, 0.0102], ["C", 0.6631, 0.6659, 0.0127], ["C", 0.8318, 0.0002, 0.0143], ["C", 0.6639, 0.1651, 0.0113], ["C", 0.8332, 0.5005, 0.0135], ["C", 0.998, 0.8327, 0.0133], ["C", 0.9985, 0.3327, 0.0141], ["Si", 0.1669, 0.6664, 0.0563], ["Si", 0.3327, 0.9998, 0.056], ["Si", 0.1669, 0.1668, 0.0561], ["Si", 0.3334, 0.4994, 0.056], ["Si", 0.5001, 0.8329, 0.0562], ["Si", 0.4994, 0.3326, 0.0545], ["Si", 0.6655, 0.6662, 0.0553], ["Si", 0.8328, 1.0, 0.056], ["Si", 0.666, 0.1663, 0.055], ["Si", 0.8328, 0.4997, 0.0557], ["Si", 0.9994, 0.8331, 0.056], ["Si", 0.9996, 0.333, 0.0561], ["C", 0.1667, 0.5, 0.0699], ["C", 0.3333, 0.8333, 0.0699], ["C", 0.1667, 1.0, 0.0699], ["C", 0.3333, 0.3333, 0.0699], ["C", 0.5, 0.6667, 0.0699], ["C", 0.5, 0.1667, 0.0699], ["C", 0.6667, 0.5, 0.0699], ["C", 0.8333, 0.8333, 0.0699], ["C", 0.6667, 1.0, 0.0699], ["C", 0.8333, 0.3333, 0.0699], ["C", 0.0, 0.6667, 0.0699], ["C", 0.0, 0.1667, 0.0699], ["Si", 0.1667, 0.5, 0.1121], ["Si", 0.3333, 0.8333, 0.1121], ["Si", 0.1667, 1.0, 0.1121], ["Si", 0.3333, 0.3333, 0.1121], ["Si", 0.5, 0.6667, 0.1121], ["Si", 0.5, 0.1667, 0.1121], ["Si", 0.6667, 0.5, 0.1121], ["Si", 0.8333, 0.8333, 0.1121], ["Si", 0.6667, 1.0, 0.1121], ["Si", 0.8333, 0.3333, 0.1121], ["Si", 0.0, 0.6667, 0.1121], ["Si", 0.0, 0.1667, 0.1121], ["C", 0.1667, 0.6667, 0.1261], ["C", 0.3333, 0.0, 0.1261], ["C", 0.1667, 0.1667, 0.1261], ["C", 0.3333, 0.5, 0.1261], ["C", 0.5, 0.8333, 0.1261], ["C", 0.5, 0.3333, 0.1261], ["C", 0.6667, 0.6667, 0.1261], ["C", 0.8333, 0.0, 0.1261], ["C", 0.6667, 0.1667, 0.1261], ["C", 0.8333, 0.5, 0.1261], ["C", 0.0, 0.8333, 0.1261], ["C", 0.0, 0.3333, 0.1261], ["Si", 0.1667, 0.6667, 0.1682], ["Si", 0.3333, 0.0, 0.1682], ["Si", 0.1667, 0.1667, 0.1682], ["Si", 0.3333, 0.5, 0.1682], ["Si", 0.5, 0.8333, 0.1682], ["Si", 0.5, 0.3333, 0.1682], ["Si", 0.6667, 0.6667, 0.1682], ["Si", 0.8333, 0.0, 0.1682], ["Si", 0.6667, 0.1667, 0.1682], ["Si", 0.8333, 0.5, 0.1682], ["Si", 0.0, 0.8333, 0.1682], ["Si", 0.0, 0.3333, 0.1682], ["C", 1.0, 0.5, 0.1821], ["C", 0.1667, 0.8333, 0.1821], ["C", 0.0, 0.0, 0.1821], ["C", 0.1667, 0.3333, 0.1821], ["C", 0.3333, 0.6667, 0.1821], ["C", 0.3333, 0.1667, 0.1821], ["C", 0.5, 0.5, 0.1821], ["C", 0.6667, 0.8333, 0.1821], ["C", 0.5, 1.0, 0.1821], ["C", 0.6667, 0.3333, 0.1821], ["C", 0.8333, 0.6667, 0.1821], ["C", 0.8333, 0.1667, 0.1821], ["Si", 1.0, 0.5, 0.2242], ["Si", 0.1667, 0.8333, 0.2242], ["Si", 0.0, 0.0, 0.2242], ["Si", 0.1667, 0.3333, 0.2242], ["Si", 0.3333, 0.6667, 0.2242], ["Si", 0.3333, 0.1667, 0.2242], ["Si", 0.5, 0.5, 0.2242], ["Si", 0.6667, 0.8333, 0.2242], ["Si", 0.5, 1.0, 0.2242], ["Si", 0.6667, 0.3333, 0.2242], ["Si", 0.8333, 0.6667, 0.2242], ["Si", 0.8333, 0.1667, 0.2242], ["C", 0.1667, 0.6667, 0.2383], ["C", 0.3333, 0.0, 0.2383], ["C", 0.1667, 0.1667, 0.2383], ["C", 0.3333, 0.5, 0.2383], ["C", 0.5, 0.8333, 0.2383], ["C", 0.5, 0.3333, 0.2383], ["C", 0.6667, 0.6667, 0.2383], ["C", 0.8333, 0.0, 0.2383], ["C", 0.6667, 0.1667, 0.2383], ["C", 0.8333, 0.5, 0.2383], ["C", 0.0, 0.8333, 0.2383], ["C", 0.0, 0.3333, 0.2383], ["H", 0.1667, 0.6667, 0.2621], ["H", 0.3333, 0.0, 0.2621], ["H", 0.1667, 0.1667, 0.2621], ["H", 0.3333, 0.5, 0.2621], ["H", 0.5, 0.8333, 0.2621], ["H", 0.5, 0.3333, 0.2621], ["H", 0.6667, 0.6667, 0.2621], ["H", 0.8333, 0.0, 0.2621], ["H", 0.6667, 0.1667, 0.2621], ["H", 0.8333, 0.5, 0.2621], ["H", 0.0, 0.8333, 0.2621], ["H", 0.0, 0.3333, 0.2621], ["O", 0.3157, 0.005, 0.7303], ["O", 0.2972, 0.4807, 0.7021], ["O", 0.0803, 0.6622, 0.7329], ["Hf", 0.9926, 0.6691, 0.8695], ["Sr", 0.1916, 0.6492, 0.6829], ["Hf", 0.854, 0.8415, 0.675], ["Sr", 0.049, 0.1407, 0.8643], ["O", 0.1981, 0.2726, 0.8231], ["O", 0.4662, 0.9645, 0.9643], ["O", 0.1898, 0.5396, 0.8092], ["O", 0.4576, 0.352, 0.8029], ["O", 0.7644, 0.9228, 0.7021], ["O", 0.2944, 0.9734, 0.9114], ["O", 0.8509, 0.1723, 0.9629], ["O", 0.8175, 0.4603, 0.7043], ["O", 0.2893, 0.1241, 0.9618], ["Hf", 0.8645, 0.3322, 0.6735], ["Hf", 0.3217, 0.4533, 0.8012], ["O", 0.0053, 0.5041, 0.9636], ["O", 0.3386, 0.6612, 0.9646], ["O", 0.6107, 0.256, 0.7549], ["Hf", 0.8988, 0.7772, 0.8087], ["O", 0.8258, 0.6618, 0.9629], ["Hf", 0.973, 0.4472, 0.8109], ["O", 0.6, 0.1793, 0.8785], ["Hf", 0.6592, 0.4039, 0.7874], ["Sr", 0.3518, 0.03, 0.6768], ["O", 0.7263, 0.0972, 0.7603], ["Hf", 0.6452, 0.9844, 0.6786], ["O", 0.7642, 0.8698, 0.8078], ["Sr", 0.5261, 0.6909, 0.7274], ["O", 0.4746, 0.6243, 0.8231], ["O", 0.1721, 0.3106, 0.9079], ["O", 0.8501, 0.7181, 0.8522], ["Hf", 0.8142, 0.294, 0.8689], ["O", 0.3709, 0.0322, 0.7868], ["Sr", 0.2061, 0.7615, 0.7797], ["O", 0.7063, 0.1736, 0.701], ["O", 0.4727, 0.8846, 0.9029], ["Hf", 0.9028, 0.6641, 0.7346], ["O", 0.4874, 0.8982, 0.8407], ["O", 0.3481, 0.1274, 0.8503], ["Hf", 0.1326, 0.9588, 0.9359], ["O", 0.0104, 0.0147, 0.9101], ["Sr", 0.9386, 0.1086, 0.7914], ["Hf", 0.1418, 0.015, 0.7351], ["Hf", 0.6598, 0.4773, 0.6778], ["O", 0.9909, 0.9878, 0.647], ["O", 1.0, 0.6556, 0.8145], ["Hf", 0.0042, 0.1761, 0.9346], ["O", 0.4725, 0.8373, 0.7722], ["O", 0.6976, 0.356, 0.9602], ["O", 0.5173, 0.002, 0.6465], ["O", 0.726, 0.6502, 0.7056], ["Hf", 0.5067, 0.0306, 0.7509], ["O", 0.6915, 0.3429, 0.6479], ["O", 0.234, 0.6087, 0.9145], ["O", 0.3244, 0.1865, 0.6456], ["O", 0.1739, 0.1847, 0.7062], ["Sr", 0.3067, 0.6297, 0.8647], ["O", 0.6818, 0.8461, 0.6479], ["Sr", 0.5433, 0.3852, 0.8663], ["O", 0.4632, 0.5434, 0.8992], ["Hf", 0.3161, 0.4866, 0.9318], ["Hf", 0.4012, 0.9836, 0.8712], ["O", 0.0149, 0.3296, 0.7656], ["O", 0.1617, 0.8194, 0.9638], ["O", 0.174, 0.8285, 0.6487], ["O", 0.8087, 0.4593, 0.8961], ["Hf", 0.3243, 0.8046, 0.9351], ["O", 0.8141, 0.6613, 0.6481], ["O", 0.4825, 0.5067, 0.9609], ["O", 0.1648, 0.3332, 0.6456], ["Hf", 0.2797, 0.1301, 0.8095], ["Hf", 0.3131, 0.3392, 0.6731], ["O", 0.9994, 0.4923, 0.6468], ["O", 0.3536, 0.6714, 0.647], ["O", 0.0012, 0.0116, 0.9644], ["O", 0.875, 0.1975, 0.8995], ["O", 0.1689, 0.1714, 0.7645], ["Sr", 0.6442, 0.1265, 0.9317], ["O", 0.6679, 0.8513, 0.963], ["O", 0.9942, 0.3402, 0.7082], ["O", 0.7367, 0.3826, 0.8266], ["Hf", 0.5628, 0.8267, 0.8102], ["O", 0.0099, 0.8448, 0.7645], ["O", 0.822, 0.1604, 0.6475], ["Sr", 0.6889, 0.7267, 0.9253], ["O", 0.7488, 0.6154, 0.7756], ["O", 0.4866, 0.9013, 0.7102], ["Hf", 0.875, 0.5351, 0.9389], ["O", 0.2035, 0.7994, 0.8627], ["O", 0.3352, 0.4862, 0.7586], ["Hf", 0.1652, 0.3392, 0.7334], ["O", 0.0678, 0.9778, 0.8181], ["O", 0.0039, 0.4893, 0.8579], ["O", 0.9993, 0.7296, 0.9137], ["O", 0.503, 0.4885, 0.648], ["O", 0.8937, 0.2424, 0.8317], ["O", 0.8665, 0.4545, 0.7712], ["Hf", 0.8296, 0.2927, 0.7412], ["O", 0.161, 0.3301, 0.964], ["O", 0.4813, 0.3373, 0.6961], ["O", 0.0016, 0.8547, 0.7066]]}, "definitions": "The barrier for holes is the channel's valence edge less the insulator's, and that for electrons is the insulator's conduction edge less the channel's. By our own rule, the glass's valence edge passes over one filled level for every 20 anions, which in oxides usually puts it 0.2 to 0.7 eV under the highest, and with nitrogen can put it further. Its conduction edge passes over up to as many empty levels that are spread over fewer than ten atoms.", "run_times": ["r²SCAN and HSE06 on the channel's crystal (8 atoms): 8 s on 16 vCPUs (Intel Xeon).", "melt, quench and vibrations of the glass with PET-MAD, 6 runs (100 atoms): 2,120 to 2,501 s each on 4 vCPUs (AMD EPYC).", "r²SCAN relaxation of the glass in the DFT code, 6 runs (100 atoms): 233 to 700 s each on 16 vCPUs (AMD EPYC, Intel Xeon).", "levels of the glass in the DFT code, once with HSE06 and twice with dielectric-dependent PBE0, 6 runs (100 atoms): 541 to 2,048 s each on 16 vCPUs (AMD EPYC, Intel Xeon).", "melt and quench of the insulator on the channel with PET-MAD, 10 runs (272 atoms): 877 to 4,091 s each on 16 vCPUs (AMD EPYC).", "r²SCAN relaxation of the stack in the DFT code, 10 runs (368 atoms): 272 to 892 s each on 16 vCPUs (AMD EPYC, Intel Xeon)."]}